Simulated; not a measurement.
{"formula": "Ca4Bi2O", "space_group": "I4/mmm", "property": "point defect", "of": {"defect": "N on O's site"}, "method": {"name": "HSE06 supercell at one k-point, with the atoms held where r²SCAN+rVV10 left them after a search in PBEsol, and corrected for its size", "program": "VASP 6.6.1, with our DFT code for the band gap and the permittivities, and pydefect 0.10.1 for the correction", "known_error": "Only two deep acceptors' levels were checked, which were 0.06 and 0.13 eV deeper than measured."}, "notes": ["Charges from +1 to −1 were calculated, in a supercell of 49 atoms whose images lie 10.5 Å apart. There, at one mean-value k-point, away from Γ, VASP relaxed six defect structures with PBEsol, and then, with r²SCAN+rVV10, the best at each charge that the defect held. A relaxation stops, often at its first step in the second functional, once it is predicted to gain under 4 meV more in the first or 8 meV in the second, and that gain is counted. One that runs out of steps may have up to 50 meV left. The size correction (after Kumagai and Oba) uses a static permittivity of 18 to 44 by axis.", "Only the nearest neighbours are listed, so longer bonds may be left out.", "A shallow level's depth isn't the hybrid's own, since the model takes its mass and permittivity from the study in r²SCAN.", "The remaining notes are on the crystal's structure and ground state.", "Without spin–orbit coupling, the gap in r²SCAN+rVV10 of a compound of Pb, Bi or Po can be far wider than the real one, as it is in PbTe and Bi₂Te₃.", "With spin–orbit coupling a gap in r²SCAN+rVV10 is usually too narrow, so it needn't be nearer the real one than the gap without."], "caution": "Some of these results are doubtful; see the notes after them.", "structure": {"cell": {"a": 4.715, "c": 16.432}, "sites": [["Ca", "4c", 0, 0.5, 0], ["Ca", "4e", 0, 0, 0.1632], ["Bi", "4e", 0, 0, 0.3594], ["O", "2a", 0, 0, 0]], "relaxed_in": "r²SCAN+rVV10", "starting_structure": "a calculated one from the Materials Project"}, "values": {"host_band_gap_eV": 1.43, "stable_charges": [0, -1], "transition_levels": [{"charges": "0/-1", "above_valence_band_eV": 0.0, "below_conduction_band_eV": 1.43, "kind": "shallow acceptor"}]}, "ground_state": {"method": "r²SCAN+rVV10", "program": "our DFT code", "energy_above_hull_meV_per_atom": 0, "magnetic_order": "none"}, "notes_on_the_results": {"notes": ["VASP then ran HSE06 on two of the defect's structures and on the perfect cell, with the atoms held. Those are the states that were stable in r²SCAN or might become so, and the hybrid hasn't tested any other charge. The valence-band top is the perfect cell's highest level, moved by r²SCAN's step from its k-point to the true top, and the gap of 1.4 eV is HSE06's by our DFT code. These values leave out spin–orbit coupling, which narrows the ground state's gap by 0.52 eV.", "As the Fermi level rises through the gap, the defect's charge goes from 0 to −1. (0/−1) is shallow: no deeper state of its hole was found, and a hydrogen-like model with a calculated band mass of 0.34 free-electron masses binds it by under 0.01 eV. No positive state was found to be stable in the gap.", "Counting from the valence-band top, the study from r²SCAN+rVV10's energies, in the same gap, has (0/−1) shallow, under 0.01 eV from the valence-band top by a hydrogen-like model.", "At a charge of −1, it has 6 Ca at 2.35 to 2.55 Å, where O had 6 Ca at 2.36 to 2.68 Å.", "In HSE06 some of the charge is in a band at a charge of 0, so that state is left out.", "These further numbers aren't settled. A state at a charge of 0 isn't counted, since some of the charge is in a band. If it is counted, then by HSE06's own states, at 0 and −1, (0/−1) lies 0.04 eV inside the valence band. The energy of so spread a hole depends on the cell. At its one k-point, the perfect crystal's highest filled level lies 0.27 eV below the valence-band top, and the hole gains up to 0.10 eV by exchange with itself."]}, "run_times": {"this_property": ["Our DFT code, r²SCAN single point, 2 runs (7 atoms): 5 s (75 k-points) and 6 s (243 k-points) on 4 vCPUs (AMD EPYC).", "Our DFT code, r²SCAN single point with band energies, 4 runs (7 atoms): from 5 s (75 k-points, bands at 12 k-points) to 8 s (75 k-points, bands at 39 k-points) on 4 vCPUs (AMD EPYC), summing to 25 s.", "Our DFT code, HSE06 single point with band energies (7 atoms, 147 k-points, bands at 3 k-points): 61 s on 16 vCPUs (AMD EPYC).", "Our DFT code, r²SCAN DFPT Γ-point phonons, permittivity and Born charges with their ground state (7 atoms, 147 k-points, 1,176-point k-mesh for the density and further k-points of its own for the field's response): 82 s on 16 vCPUs (AMD EPYC).", "Our DFT code, r²SCAN DFPT Γ-point phonons with their ground state (7 atoms, 512 k-points): 41 s on 16 vCPUs (AMD EPYC).", "pydefect, finite-size charge corrections, 6 runs: 2 to 3 s each on 4 vCPUs, summing to 15 s.", "Its runs, timed or not, include those on the perfect crystal, and the semilocal search for the defect's structures."]}}